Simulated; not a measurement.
{"formula": "Na2B12H12", "space_group": "P2_1/c", "property": "orbital make-up of the electronic states", "method": {"name": "r²SCAN, with Löwdin's projections of the states", "program": "our DFT code", "known_error": "In our tests on 61 crystals, our DFT code and VASP agreed within 0.05 eV on a centre and 1 point on a share nine times in ten, but another choice of orbitals often changes a share by 10 to 60% of itself, and typically moves a centre by 0.1 eV, or by 0.3 for an early metal's d and 0.7 for a metal's p."}, "notes": ["Our DFT code projects the states on free atoms' orbitals, made orthogonal by Löwdin's method, and our own script averages over energy, so counts and shares are approximate.", "A shell's centre is the mean energy of the middle 80% of its filled states, over all its element's atoms, and its marks are the means around their 10% and 90% points. Its count includes its share of the bonds, so a formally empty shell has one too.", "Energies are from the valence-band top, and states are counted down to −12 eV, or −17 for B 2p. A shell may have gaps between its marks, so its centre is a mean and needn't be a level. Weight in a distant band can pull a mark far out, and the centre too.", "The shares of the highest filled and the lowest empty state are means over any states that are degenerate with them. Those within 0.3 eV can differ, since a flatter band nearby can outweigh that state.", "The remaining notes are on the crystal's structure and ground state.", "The gap in r²SCAN is typically 20 to 30% too narrow, by our tests."], "caution": "Some of these results are doubtful; see the notes after them.", "structure": {"cell": {"a": 7.05, "b": 10.478, "c": 9.389, "beta": 132.5}, "sites": [["Na", "4e", 0.1167, 0.1852, 0.4761], ["B", "4e", 0.2098, 0.0278, 0.7799], ["B", "4e", 0.2716, 0.0604, 0.9928], ["B", "4e", 0.2606, 0.6001, 0.4265], ["B", "4e", 0.4196, 0.1546, 0.933], ["B", "4e", 0.4005, 0.6051, 0.3249], ["B", "4e", 0.5012, 0.5515, 0.6712], ["H", "4e", 0.0008, 0.0478, 0.6244], ["H", "4e", 0.1071, 0.0993, 0.9871], ["H", "4e", 0.0906, 0.671, 0.3737], ["H", "4e", 0.3649, 0.2357, 0.3852], ["H", "4e", 0.3319, 0.6793, 0.2011], ["H", "4e", 0.4959, 0.5861, 0.79]], "relaxed_in": "r²SCAN", "starting_structure": "a measured one from the Crystallography Open Database"}, "values": {"filled_shells": {"B 2p": {"electrons_per_atom": 2.5, "centre_eV": -2.24, "lower_mark_eV": -7.7, "upper_mark_eV": -0.1}, "H 1s": {"electrons_per_atom": 1.0, "centre_eV": -2.42, "lower_mark_eV": -5.5, "upper_mark_eV": -0.3}}, "shares_within_0.3_eV_of_the_valence_band_top_percent": {"B 2p": 84, "H 1s": 15, "the rest": 1}, "shares_within_0.3_eV_of_the_conduction_band_bottom_percent": {"H 1s": 20, "B 2p": 11, "the rest": 69}, "shares_of_the_highest_filled_state_percent": {"B 2p": 86, "H 1s": 12, "the rest": 1}, "shares_of_the_lowest_empty_state_percent": {"H 1s": 20, "B 2p": 10, "the rest": 70}}, "ground_state": {"method": "r²SCAN", "program": "our DFT code", "energy_above_hull_meV_per_atom": 0, "magnetic_order": "none"}, "notes_on_the_results": {"notes": ["The rest of the states lies in shells that aren't named, such as most elements' outer s, or in no orbital, as between the atoms. At the conduction-band bottom it is so large that the named shells are a poor description. Most metals' empty p shells aren't projected on, so their neighbours' counts and shares take in part of that weight.", "The remaining notes are on the crystal's structure and ground state.", "Learned potentials relaxed some other structures of this formula and put them higher, and DFT didn't calculate them, so one may still be lower."]}, "run_times": {"this_property": ["Our DFT code, r²SCAN single point with density of states (52 atoms, 48 k-points, 384-point k-mesh for the density of states): 57 s on 16 vCPUs (AMD EPYC)."]}}